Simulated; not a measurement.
{"formula": "TiV4S8", "space_group": "P6_3/mmc", "property": "magnetic moments under pressure", "method": {"name": "r²SCAN, from cells of slightly less and more volume with the shape and atoms relaxed, at 0 K", "program": "dft", "known_error": "In our tests of r²SCAN on three strongly magnetic metals, the net moment's fall with pressure was within 12% of the measured one in two of them, but three times too small in YFe₂, and in 29 crystals whose d ln m/d ln V was 1 or more, another meta-GGA found no magnetic order in half, and typically differed by a factor of two in the rest."}, "notes": ["The remaining notes are on the crystal's structure and ground state.", "Without a U, r²SCAN can turn an insulating sulfide or selenide with moments into a metal, as r²SCAN did GaV₄S₈ in our tests, though most such metals had no gap in HSE06 either."], "caution": "The crystal's structure or ground state is in some doubt; see the notes after the results.", "structure": {"cell": {"a": 6.432, "c": 12.065}, "sites": [["Ti", "2a", 0, 0, 0], ["V", "2b", 0, 0, 0.25], ["V", "6h", 0.4929, 0.9858, 0.25], ["S", "4f", "1/3", "2/3", 0.1263], ["S", "12k", 0.1671, 0.3342, 0.6292]], "relaxed_in": "r²SCAN", "starting_structure": "a guess, made by putting other elements into another crystal's structure, and relaxing or resizing it with learned potentials"}, "values": {"log_moment_slope_with_log_volume": 12.0, "hydrostatic_bulk_modulus_GPa": 68.8}, "ground_state": {"method": "r²SCAN", "program": "dft", "energy_above_hull_meV_per_atom": 76, "magnetic_order": "ferrimagnetic", "kind_of_order_is_decided_in_this_method": false}, "notes_on_the_results": {"notes": ["With 2% less and more volume (steps of 0.02 in ln V), and the shape and atoms relaxed, in the same magnetic order, the pressure changes by +1.46 and −1.29 GPa, which is a bulk modulus of 68.8 GPa. Each 1% of volume changes a by 0.29% and c by 0.41%.", "The integral of the spin density's size, which is 0.24 μB per atom, changes by −25.21% when squeezed and by +22.90% when stretched, so d ln m/d ln V is 12.03. The net moment changes by −0.039 and +0.041 μB per formula unit.", "The remaining notes are on the crystal's structure and ground state.", "DFT often gives a metal weak moments that the real one lacks, so this one's may not be real.", "In its magnetic order, a distortion shifts atoms by up to 0.02 Å, which is averaged out in the structure that is given."]}, "run_times": {"this_property": ["r²SCAN relaxation in a fixed cell, 7 runs (26 atoms, 243 k-points, spin-polarised): from 3.1 min (2 steps) to 5.9 min (5 steps) on 16 vCPUs (AMD EPYC), summing to 30 min."]}}